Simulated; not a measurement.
{"formula": "RuOF2", "space_group": "P2_1/c", "property": "band gap", "method": {"name": "HSE06, without phonons or spin–orbit coupling", "program": "dft", "known_error": "In our one test on a magnet of a 4d or 5d metal HSE06's gap was about 2 eV wider than the measured one, and in 44 magnetic insulators of 3d metals it missed by 0.7 eV on average."}, "notes": ["Whether the gap is direct is judged in the zone of the magnetic cell, which is twice as large as the crystal's primitive cell and folds its bands.", "An atomic sphere holds only a third to three quarters of a 4d or 5d ion's spin.", "The remaining notes are on the crystal's structure and ground state.", "r²SCAN can choose the wrong magnetic order, or give one to a crystal that really has none."], "caution": "The crystal's structure or ground state is in some doubt; see the notes after the results.", "values": {"band_gap_eV": 2.03, "gap_type": "indirect", "least_direct_gap_eV": 2.13, "sizes_of_the_largest_moments_within_atomic_spheres_μB": {"Ru": 0.87, "O": 0.22}}, "structure": {"cell": {"a": 5.285, "b": 4.674, "c": 9.688, "beta": 120.58}, "sites": [["Ru", "4e", 0.1532, 0.0146, 0.394], ["O", "4e", 0.1467, 0.2164, 0.7599], ["F", "4e", 0.1514, 0.7183, 0.0752], ["F", "4e", 0.4875, 0.7115, 0.9123]], "relaxed_in": "r²SCAN", "starting_structure": "a calculated one from the Alexandria database"}, "ground_state": {"method": "r²SCAN", "program": "dft", "energy_above_hull_meV_per_atom": 55, "band_gap_eV": 0.57, "magnetic_order": "antiferromagnetic"}, "notes_on_the_results": {"notes": ["The remaining notes are on the crystal's structure and ground state.", "The crystal's relaxation began in space group Pnna with 16 atoms in the primitive cell, and didn't keep that symmetry.", "Another structure of this formula, one from OQMD in space group Immm, lies 34 meV per atom below the crystal.", "Against the structure on which the magnetic orders were first compared, the lowest one's relaxation strains the crystal by up to 2.6% and shifts atoms by up to 0.19 Å.", "The ground state leaves out spin–orbit coupling, which is strong on Ru, and can change or remove the moments, and with them the order and any gap."]}, "run_times": {"this_property": ["HSE06 single point with band energies (32 atoms, 30 k-points, bands at 8 k-points, spin-polarised): 57 s on 32 vCPUs (AMD EPYC)."]}}